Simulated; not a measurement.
{"formula": "NpPt", "space_group": "Cmcm", "property": "a calculation that gave no result", "of": {"calculation": "a Mössbauer calculation", "settings": {"element": "Np"}}, "method": {"name": "a Mössbauer calculation, for the crystal as relaxed in r²SCAN", "program": "dft"}, "notes": ["The remaining notes are on the crystal's structure and ground state.", "A partly filled 5f shell has several states in r²SCAN, and a calculation can end in one that is up to 0.1 eV per atom above the lowest, with another gap and another ranking of the magnetic orders. In our tests, r²SCAN's volumes for metals with moments on uranium, plutonium or americium ran from 6% too small to 15% too large.", "The ground state's moments on neptunium are the spins alone, without the orbital moments that spin–orbit coupling brings. The real moments on neptunium, and their order, may be quite different, and in many such metals they vanish.", "DFT can miss strong correlation in the 5f bands of neptunium, so the real states at the Fermi level may be quite different.", "r²SCAN can give a metal moments that are too large, or that the real one lacks, and can choose the wrong order."], "caution": "The crystal's structure or ground state is in some doubt; see the notes after the results.", "structure": {"cell": {"a": 3.874, "b": 10.844, "c": 4.434}, "sites": [["Np", "4c", 0, 0.136, 0.25], ["Pt", "4c", 0, 0.4066, 0.25]], "relaxed_in": "r²SCAN", "starting_structure": "a calculated one from the Materials Project"}, "ground_state": {"method": "r²SCAN", "program": "dft", "energy_above_hull_meV_per_atom": 0, "magnetic_order": "antiferromagnetic"}, "notes_on_the_results": {"notes": ["It was stopped before it finished.", "The remaining notes are on the crystal's structure and ground state.", "In its magnetic order, a distortion strains the crystal by up to 0.2% and shifts atoms by up to 0.03 Å, which is averaged out in the structure that is given.", "Spin–orbit coupling takes the ground state's density of states at the Fermi level from 0.71 to 0.87 per eV per atom. So large a change may come from a sharp peak, and is then unreliable."]}, "run_times": {"this_calculation": ["r²SCAN single point with electric field gradients, with its SCF unconverged, 3 runs (8 atoms, spin-polarised, 800 eV cutoff): from 9.9 min (1,134 k-points) to 2.1 h (2,376 k-points) on 32 vCPUs, summing to 3.1 h.", "r²SCAN single point with electric field gradients (8 atoms, 1,134 k-points, spin-polarised, 800 eV cutoff): 50 min on 32 vCPUs (Intel Xeon).", "r²SCAN single point with electric field gradients, out of memory (8 atoms, 2,376 k-points, spin-polarised, 800 eV cutoff): 11 s on 32 vCPUs (Intel Xeon).", "Together these used 126 vCPU-hours."]}}